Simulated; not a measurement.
{"formula": "CoAl3O6", "space_group": "R3", "property": "effective masses", "method": {"name": "r²SCAN+U without spin–orbit coupling or phonons, as the bare bands' conductivity masses, averaged over each edge's carriers at 300 K", "program": "The DFT code and BoltzTraP2 26.3.1", "known_error": "We have no test on bands as narrow as its electrons' and holes', whose masses depend strongly on the functional and the U, and whose real carriers often hop as small polarons."}, "notes": ["A carrier's mass is the harmonic mean over directions.", "The distance to the next band is the least at one k-point, among the states within 0.1 eV of the edge.", "Coordinates of k are in the reciprocal axes of the conventional cell.", "The remaining notes are on the crystal's structure and ground state.", "In a compound of low-spin Fe, Co or Ni without moments, the gap in r²SCAN+U can be too wide as well as too narrow."], "values": {"electron_mass_mₑ": 4.9, "electron_masses_by_direction_mₑ": {"in the ab plane": 4.9, "along c": 4.9}, "electron_density_of_states_mass_mₑ": 13, "effective_density_of_conduction_states_at_300_K_per_cm3": 1.1e+21, "conduction_bottom_at": "near k = (0.16, 0.18, 0.93)", "distance_to_the_next_conduction_band_eV": 0.06, "hole_mass_mₑ": 4.8, "hole_masses_by_direction_mₑ": {"in the ab plane": 4.4, "along c": 6.1}, "hole_density_of_states_mass_mₑ": 14, "effective_density_of_valence_states_at_300_K_per_cm3": 1.3e+21, "valence_top_at": "zone-boundary point k = (0, 0.5, 1)", "distance_to_the_next_valence_band_eV": 0.1}, "structure": {"cell": {"a": 4.764, "c": 12.998}, "sites": [["Co", "3a", 0, 0, 0], ["Al", "3a", 0, 0, 0.199], ["Al", "3a", 0, 0, 0.4934], ["Al", "3a", 0, 0, 0.6947], ["O", "9b", 0.0267, 0.6692, 0.7626], ["O", "9b", 0.0315, 0.3612, 0.2616]], "relaxed_in": "r²SCAN+U (U = 2.3 eV on Co)", "starting_structure": "a calculated one, made by putting other elements into a structure from the Materials Project or the Crystallography Open Database and relaxing it with the learned potential PET-OMat"}, "ground_state": {"method": "r²SCAN+U", "program": "dft", "energy_above_hull_meV_per_atom": 23, "magnetic_order": "none"}, "run_times": {"this_property": ["r²SCAN+U single point with band energies, 3 runs (10 atoms, 448 k-points): from 10 s (bands at 1 k-point) to 18 s (bands at 125 k-points) on 4 vCPUs (AMD EPYC), summing to 45 s.", "r²SCAN+U single point with band energies, 3 runs (10 atoms, 448 k-points): from 12 s to 13 s (both of those: bands at 320 k-points) on 16 vCPUs (AMD EPYC), summing to 38 s.", "BoltzTraP2, band interpolation and Boltzmann transport (10 atoms, 5 bands, 428 irreducible k-points): 17 s on 4 vCPUs (AMD EPYC).", "Together these used 14 vCPU-minutes."]}}